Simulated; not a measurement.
{"formula": "Re2O4Cl5", "space_group": "P1", "property": "relaxed structure and formation energy", "method": {"name": "r²SCAN+rVV10", "program": "our DFT code", "known_error": "On crystals of molecules or chains in our tests, it missed measured formation enthalpies by 0.07 eV per atom and volumes by 3% on average. Its competing phases and elements may have used any of our builds. Put on one zero, their energies agreed within 0.13 meV per atom in nine of ten, but about one magnetic run in fifty ended in another state."}, "notes": ["The values with spin–orbit coupling rest on a further run, with no atom moved and the spins started along c. All the others leave it out. In our tests on six compounds, our DFT code and VASP differed by 0.01 eV per atom on average in the coupling's effect on the formation energy.", "The hull is built from a list of measured and predicted phases of these elements, in the same method. Most of those were relaxed by a learned potential and then loosely by DFT, which in a few left the potential's cell as it was.", "In our tests the cohesive energies of 22 transition metals missed by 0.4 eV per atom on average, and a compound carries its elements' errors in proportion.", "The cohesive energy is relative to free atoms, and not to free molecules.", "A label such as Re1 counts that element's sites, in the structure's order.", "The formation energy is relative to hcp Re, O₂ molecules and Cl₂ molecules.", "Another structure of this formula may hold other molecules, as an isomer does, and then isn't a form of the same compound.", "r²SCAN+rVV10 can choose the wrong magnetic order, or give one to a crystal that really has none."], "caution": "Some of these results are doubtful; see the notes after them.", "structure": {"cell": {"a": 5.776, "b": 5.838, "c": 7.603, "alpha": 70.55, "beta": 80.14, "gamma": 86.19}, "sites": [["Re", "1a", 0, 0, 0], ["Re", "1a", 0.3357, 0.4797, 0.5611], ["O", "1a", 0.0886, 0.5588, 0.4629], ["O", "1a", 0.2623, 0.299, 0.7935], ["O", "1a", 0.4683, 0.7333, 0.5523], ["O", "1a", 0.814, 0.7908, 0.1465], ["Cl", "1a", 0.1292, 0.1473, 0.209], ["Cl", "1a", 0.3409, 0.7778, 0.9923], ["Cl", "1a", 0.5779, 0.2847, 0.4046], ["Cl", "1a", 0.7539, 0.3314, 0.9267], ["Cl", "1a", 0.9595, 0.9533, 0.7173]], "relaxed_in": "r²SCAN+rVV10", "before_relaxation": {"source": "a calculated one from the Materials Project", "space_group": "P1", "cell": {"a": 5.865, "b": 6.062, "c": 7.83, "alpha": 69.8, "beta": 79.66, "gamma": 85.28}, "sites": [["Re", "1a", 0, 0, 0], ["Re", "1a", 0.345, 0.4675, 0.5628], ["O", "1a", 0.0963, 0.5519, 0.471], ["O", "1a", 0.2774, 0.28, 0.7887], ["O", "1a", 0.4734, 0.711, 0.5603], ["O", "1a", 0.8061, 0.8075, 0.1472], ["Cl", "1a", 0.1435, 0.1333, 0.1992], ["Cl", "1a", 0.3269, 0.7674, 0.9933], ["Cl", "1a", 0.5814, 0.2887, 0.3986], ["Cl", "1a", 0.7749, 0.3371, 0.9245], ["Cl", "1a", 0.9532, 0.9621, 0.7254]]}}, "values": {"formation_energy_eV_per_atom": -1.252, "energy_above_hull_meV_per_atom": 6, "cohesive_energy_eV_per_atom": 4.34, "band_gap_eV": 1.21, "gap_is_direct": false, "least_direct_gap_eV": 1.71, "density_g_per_cm3": 4.28, "volume_Å3_per_atom": 21.65, "magnetic_order": "ferromagnetic", "kind_of_order_is_decided_in_this_method": false, "net_moment_μB_per_formula_unit": 1.0, "formation_energy_with_spin_orbit_eV_per_atom": -1.238, "band_gap_with_spin_orbit_eV": 1.16, "dimensions_of_bonding": 0, "is_polar": true, "nearest_neighbours_Å": {"Re–O": 1.66, "Re–Cl": 2.19}, "neighbours": {"Re1": "2 O at 1.66 and 2.35 Å and 4 Cl (3 at 2.29 and 1 at 2.31 Å) [ReO₂Cl₄ octahedron, uneven bonds, angles 79 to 101°]", "Re2": "3 O (2 at 1.69 and 1 at 1.73 Å) and 1 Cl at 2.19 Å [ReO₃Cl tetrahedron]", "O1, O3 and O4": "1 Re at 1.66 to 1.69 Å", "O2": "2 Re at 1.73 and 2.35 Å (144° apart)", "Cl1, Cl2, Cl3, Cl4 and Cl5": "1 Re at 2.19 to 2.31 Å"}, "shortest_distances_of_other_pairs_Å": {"Re–Re": 3.88}, "lowest_mixture_of_other_formulas": [{"formula": "Re2O3Cl7", "space_group": "P2_1/c", "share_of_atoms": 0.727, "formation_energy_eV_per_atom": -1.128, "structure_is_from": "the Materials Project"}, {"formula": "ReO3Cl", "space_group": "P2_1/c", "share_of_atoms": 0.151, "formation_energy_eV_per_atom": -1.463, "structure_is_from": "the Materials Project"}, {"formula": "ReO3", "space_group": "Im-3", "share_of_atoms": 0.121, "formation_energy_eV_per_atom": -1.776, "structure_is_from": "the Materials Project"}], "energy_above_that_mixture_meV_per_atom": 6}, "measured": ["Measured: volume 22.82 Å³/atom (diffraction)."], "notes_on_the_results": {"notes": ["DFT reaches this structure both by itself and after a learned potential has taken the relaxation's first steps. No distortion of lower symmetry was looked for, except any that an order of spins or orbitals brings, so the crystal may be unstable against one.", "Another state ties with parallel spins, which are shown by convention.", "Through its 2 O and 4 Cl, Re1 shares a corner with 1 Re (Re–O–Re 144°). Through its 3 O and 1 Cl, Re2 shares a corner with 1 Re (Re–O–Re 144°).", "The strongest bonds, judged by their lengths, form separate Re₂O₄Cl₅ groups, and the shortest contact between those is O–O at 3.00 Å.", "Another structure of this formula, one from the Materials Project in space group P-1, lies 2 meV per atom below the crystal, which counts as a tie, and its volume is about 2% smaller.", "The magnetic order is undecided, since the lowest states are too close to rank with confidence.", "The gap depends on the order: in r²SCAN+rVV10 and on the same k-points, another state, with opposed spins and no net moment, has a gap that is 0.06 eV wider.", "The band gap runs from the top of the valence bands at a point near k = (−0.29, 0.44, 0.05) in the majority spin to the bottom of the conduction bands at the zone-boundary point k = (0.5, 0, 0.5) in the other. The least direct gap within one spin lies at the zone-boundary point k = (0, 0.5, 0). Here k is in the reciprocal axes of the conventional cell.", "Where a spin is spread over several atoms, as here, the gap in r²SCAN+rVV10 was typically about half of HSE06's in our tests."]}, "run_times": {"relaxation_and_ground_state": ["Our DFT code, r²SCAN+rVV10 single point, 9 runs (spin-polarised): from 8 s to 12 s (both of those: 22 atoms, 16 k-points, light settings) on 16 vCPUs (AMD EPYC), summing to 90 s.", "Our DFT code, r²SCAN+rVV10 single point, 5 runs (11 atoms, light settings): from 8 s (32 k-points) to 19 s (36 k-points, spin-polarised) on 4 vCPUs (AMD EPYC), summing to 72 s.", "Our DFT code, r²SCAN+rVV10 relaxation, 4 runs (spin-polarised): from 17 s (11 atoms, 32 k-points, 7 steps) to 52 s (22 atoms, 98 k-points, 2 steps) on 16 vCPUs (AMD EPYC), summing to 1.9 min.", "Our DFT code, r²SCAN+rVV10 single point with band energies, 3 runs (11 atoms, spin-polarised): from 8 s (32 k-points, bands at 19 k-points) to 43 s (196 k-points, bands at 182 k-points) on 16 vCPUs (AMD EPYC), summing to 84 s.", "Our DFT code, r²SCAN+rVV10+SOC single point with band energies (11 atoms, 32 k-points, bands at 19 k-points): 22 s on 16 vCPUs (AMD EPYC).", "Together these used 88 vCPU-minutes."]}}